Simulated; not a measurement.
{"reaction": "[Cd(OiPr)2]2 → 2 Cd(OiPr)2", "what": "Splitting the dimer of diisopropoxocadmium, in the gas", "ligands": {"OiPr": "isopropoxo"}, "about": "Each species is calculated as one uncharged molecule in vacuum, in its lowest form found, whatever its form in a real solid, liquid or vapour. Molecules are chosen to fill series, and some have never been made.", "series": ["Splitting the dimer of M(OiPr)2, in the gas", "Splitting the dimer of CdZ2, in the gas"], "method": {"program": "The DFT code, in Gaussian basis sets, with all electrons and scalar relativity (X2C).", "structures": "Shapes, conformers and spins were searched with the learned potential OrbMol-v2. The lowest few of each spin were then relaxed in PBE0-D3(BJ), which also gave the harmonic vibrations. That used x2c-TZVPPall on C and H, and the energies' basis on other atoms.", "energies": "Single points on those structures, each with a search for lower electronic states, in x2c-TZVPPall (quadruple zeta from K on) with added diffuse functions, and with no counterpoise correction. Open shells are unrestricted, and so is a singlet where that lowers it. Each species has the spin that is lowest in ωB97M-V, which is the main method. ωB97M(2) is a double hybrid.", "thermal_terms": "An ideal gas at 1 bar, of rigid rotors with PBE0-D3(BJ)'s unscaled harmonic vibrations. The entropy of modes under about 100 cm⁻¹ is damped by Grimme's formula. Only one conformer counts, so entropies and free energies of floppy molecules are rough. All the methods share these terms, and the spin–orbit shift.", "charges_and_bond_orders": "Intrinsic charges and spin populations come from the DFT code's own form of intrinsic atomic orbitals, and bond orders are Wiberg–Mayer indices in similar orbitals.", "spin_orbit_coupling": "Its shift is that of self-consistent two-component PBE0, in a triple-zeta basis with spin–orbit core potentials on heavy atoms. A light degenerate radical has its first-order lowering instead, and a free F, Cl or Br atom has its hydride's shift plus that lowering (an atom's from the DFT code's built-in PBE atom)."}, "check_against_measurements": "This reaction counts as unchecked, as the check had too few cases like it. On 20 measured enthalpies of splitting dimers (halides of Li, Na, K, Al, Ga, In, Sn and Fe, and Al2Me6), ωB97M-V is off by a mean of 5 kJ/mol (3.1%), and passes the marks that were set beforehand.", "check_of_the_search": "Of 139 random reactions that were searched again, with 2.5 times the effort and other random starts, 0 of 263 species and 2 of 32 saddles came out over 4 kJ/mol lower. The largest fall in a barrier was 41 kJ/mol (13%). The reaction enthalpies moved by a mean of 0.1 kJ/mol (0.04%). That leaves out 1 whose repeat hadn't ended.", "products_less_reactants": {"enthalpy_at_298_K_kJ_per_mol": {"ωB97M-V": 165.0, "PBE0-D3(BJ)": 148.1, "r²SCAN-D4": 148.9, "ωB97M(2)": 162.0}, "agreement": "The 4 values agree on its sign. They span 17 kJ/mol, or 10% of ωB97M-V's.", "its_parts_kJ_per_mol": {"ωB97M-V electronic energy": 171.0, "spin–orbit shift": -0.2, "PBE0-D3(BJ) zero-point energy": -3.1, "heating to 298 K": -2.8}, "PBE0-D3(BJ)_entropy_at_298_K_J_per_mol_K": 191, "ωB97M-V_Gibbs_energy_at_1_bar_kJ_per_mol": {"298 K": 108, "500 K": 66, "700 K": 24}, "D3(BJ)_dispersion's_part_of_PBE0's_value_kJ_per_mol": 26.8}, "ceilings_on_the_rate": {"method": "A rough ceiling, as no path was searched: the equilibrium constant, times the rate at which the two products would rejoin if every collision of hard spheres 5 Å across did so, and at most kT/h. A barrier to rejoining, a change of spin or the need to line up makes the real rate lower, perhaps by powers of ten. It's the forward rate alone, in the high-pressure limit, so a small molecule at a reactor's pressure can be far slower, and a surface far faster. The rates aren't checked against measurements, and an error of 10 kJ/mol changes one 8-fold at 300 °C. The methods share their entropies, whose error can be tenfold too, and isn't in the spread.", "200 °C": {"log10_of_the_rate_per_s": {"ωB97M-V": 1.4, "PBE0-D3(BJ)": 3.2, "r²SCAN-D4": 3.1, "ωB97M(2)": 1.7}, "spread_across_methods_in_powers_of_ten": 1.9, "in_ωB97M-V": {"set_by": "the products' parting", "ΔH_kJ_per_mol": 162, "log10_of_the_prefactor_of_exp(−ΔH/RT)_per_s": 19.3}}, "300 °C": {"log10_of_the_rate_per_s": {"ωB97M-V": 4.6, "PBE0-D3(BJ)": 6.1, "r²SCAN-D4": 6.1, "ωB97M(2)": 4.9}, "spread_across_methods_in_powers_of_ten": 1.5, "in_ωB97M-V": {"set_by": "the products' parting", "ΔH_kJ_per_mol": 160, "log10_of_the_prefactor_of_exp(−ΔH/RT)_per_s": 19.2}}, "400 °C": {"log10_of_the_rate_per_s": {"ωB97M-V": 6.9, "PBE0-D3(BJ)": 8.2, "r²SCAN-D4": 8.1, "ωB97M(2)": 7.1}, "spread_across_methods_in_powers_of_ten": 1.3, "in_ωB97M-V": {"set_by": "the products' parting", "ΔH_kJ_per_mol": 159, "log10_of_the_prefactor_of_exp(−ΔH/RT)_per_s": 19.2}}}, "species": [{"species": "[Cd(OiPr)2]2", "name": "diisopropoxocadmium dimer", "formula": "C12H28Cd2O4", "spin": "singlet", "starts_relaxed": {"by the learned potential": 96, "by DFT, until clearly higher": 2}, "in_PBE0-D3(BJ)": {"bonds_to_the_centre": [{"ligand": "OiPr", "count": 2, "distances_Å": {"Cd–O": 2.005}, "bond_order": 0.47, "relaxed_force_constant_N_per_m": 245, "ligand's_intrinsic_charge_e": -0.7}, {"ligand": "OiPr", "count": 2, "binds": "bridging", "distances_Å": {"Cd–O": [2.135, 2.156]}, "sum_of_those_bonds'_orders": 0.47, "ligand's_intrinsic_charge_e": -0.74}], "angles_degrees": {"O–Cd–O": [78, 139, 143]}, "distance_between_the_centres_Å": 3.331, "bond_order_between_the_centres": 0.0, "centre's_charge_e": {"intrinsic": 1.44, "Bader": 1.24}, "dipole_moment_D": 0.01, "highest_filled_level_eV": -6.8, "orbital_gap_eV": 5.58, "zero_point_energy_kJ_per_mol": 1024.0, "entropy_at_298_K_J_per_mol_K": 750, "strongest_harmonic_infrared_bands_[cm⁻¹,km/mol]": [[1000, 304], [1157, 155], [1192, 356], [3094, 209], [3126, 141]], "atoms_Å": "Cd 0.000 0.000 0.000; C 2.565 -0.207 2.131; C 1.276 -0.936 2.472; C 1.325 -2.380 1.997; O 0.153 -0.265 1.982; H 3.438 -0.681 2.588; H 2.721 -0.206 1.044; H 2.515 0.829 2.469; H 1.174 -0.946 3.568; H 2.147 -2.934 2.456; H 0.388 -2.887 2.230; H 1.473 -2.413 0.910; C 2.689 -1.057 -3.430; C 1.904 -1.430 -2.189; C 1.174 -2.749 -2.360; O 0.999 -0.396 -1.869; H 3.431 -1.820 -3.674; H 3.206 -0.108 -3.284; H 2.020 -0.957 -4.292; H 2.610 -1.530 -1.352; H 0.474 -2.687 -3.199; H 1.870 -3.566 -2.561; H 0.608 -3.000 -1.460; Cd -0.309 0.543 -3.272; C -2.876 0.796 -5.400; C -1.575 1.508 -5.737; C -1.601 2.949 -5.252; O -0.462 0.817 -5.253; H -3.741 1.287 -5.852; H -3.031 0.790 -4.313; H -2.842 -0.238 -5.745; H -1.475 1.524 -6.833; H -2.415 3.519 -5.707; H -0.657 3.443 -5.483; H -1.748 2.977 -4.165; C -3.021 1.576 0.144; C -2.221 1.964 -1.084; C -1.495 3.282 -0.889; O -1.311 0.935 -1.403; H -3.766 2.336 0.388; H -3.535 0.628 -0.019; H -2.361 1.466 1.012; H -2.918 2.072 -1.928; H -0.805 3.211 -0.042; H -2.194 4.096 -0.686; H -0.919 3.543 -1.779"}}, {"species": "Cd(OiPr)2", "name": "diisopropoxocadmium", "formula": "C6H14CdO2", "spin": "singlet", "starts_relaxed": {"by the learned potential": 36, "by DFT, until clearly higher": 3}, "in_PBE0-D3(BJ)": {"bonds_to_the_centre": [{"ligand": "OiPr", "count": 2, "distances_Å": {"Cd–O": 1.969}, "bond_order": 0.48, "relaxed_force_constant_N_per_m": 274, "ligand's_intrinsic_charge_e": -0.67}], "angles_degrees": {"O–Cd–O": [173]}, "centre's_charge_e": {"intrinsic": 1.35, "Bader": 1.16}, "dipole_moment_D": 1.52, "highest_filled_level_eV": -7.17, "orbital_gap_eV": 6.13, "zero_point_energy_kJ_per_mol": 510.4, "entropy_at_298_K_J_per_mol_K": 470, "strongest_harmonic_infrared_bands_[cm⁻¹,km/mol]": [[1004, 120], [1193, 220], [3013, 128], [3097, 171], [3133, 77]], "atoms_Å": "Cd 0.000 0.000 0.000; C 0.705 -3.272 -0.322; C -0.050 -2.551 -1.426; C -1.552 -2.708 -1.261; O 0.328 -1.205 -1.522; H 1.780 -3.133 -0.444; H 0.415 -2.871 0.658; H 0.490 -4.343 -0.314; H 0.235 -3.009 -2.385; H -1.871 -2.297 -0.294; H -2.079 -2.171 -2.051; H -1.856 -3.757 -1.288; C 0.359 0.201 3.338; C 0.426 1.463 2.495; C 1.860 1.815 2.140; O -0.386 1.373 1.357; H -0.677 -0.048 3.568; H 0.803 -0.642 2.792; H 0.909 0.309 4.276; H 0.012 2.290 3.091; H 1.889 2.713 1.521; H 2.470 1.984 3.030; H 2.323 0.994 1.576"}}], "notes_on_the_results": {"remarks": ["The dimer is bridged by 2 OiPr."]}, "run_times": ["search over shapes, conformers and spins, with the learned potential OrbMol-v2, 2 runs (23 to 46 atoms): 105 to 1,043 s each on 4 vCPUs (AMD EPYC).", "PBE0-D3(BJ) relaxations and vibrations, in the DFT code (46 atoms): 855 s on 32 vCPUs (AMD EPYC).", "single points in four functionals, with PBE0's charges and bond orders, in the DFT code (46 atoms): 245 s on 32 vCPUs (AMD EPYC).", "PBE0-D3(BJ) relaxations and vibrations, in the DFT code (23 atoms): 503 s on 8 vCPUs (AMD EPYC).", "single points in four functionals, with PBE0's charges and bond orders, in the DFT code (23 atoms): 176 s on 8 vCPUs (AMD EPYC).", "PBE0 single points without and with spin–orbit coupling, in the DFT code (46 atoms): 53 s on 16 vCPUs (AMD EPYC).", "PBE0 single points without and with spin–orbit coupling, in the DFT code (23 atoms): 20 s on 8 vCPUs (AMD EPYC)."]}